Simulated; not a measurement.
{"formula": "Rh2O3", "space_group": "Pbcn", "property": "point defect", "of": {"defect": "O vacancy", "site": ["O", "4c", 0, 0.5511, 0.25]}, "method": {"name": "DD-RSH-CAM supercell at one k-point, with the atoms held where r²SCAN left them after a search in PBEsol, and corrected for its size, with a higher spin's energy counted from its closed shell's by a second code", "program": "VASP 6.6.1, with our DFT code for the band gap and the permittivities, our DFT code for the energy of a higher spin against its closed shell, and pydefect 0.10.1 for the correction", "known_error": "Seven anion vacancies' levels were 0.2 eV from measured ones on average. None of those checks against measurement had a state whose energy was counted from its closed shell's by a second code, as one is here."}, "notes": ["Charges from +2 to −2 were calculated, in a supercell of 80 atoms whose images lie 10.4 Å apart. There, at one mean-value k-point, away from Γ, VASP relaxed eleven defect structures with PBEsol, and then, with r²SCAN, the best at each charge that the defect held. A relaxation stops, often at its first step in the second functional, once it is predicted to gain under 4 meV more in the first or 8 meV in the second, and that gain is counted. One that runs out of steps may have up to 50 meV left. The size correction (after Kumagai and Oba) uses a static permittivity of 15.7 to 18.1 by axis. Of two sites it is on the one that is lowest at a charge of +2, by 0.56 eV in PBEsol. Its other charges were started only there, and on another site its levels may differ.", "VASP then ran DD-RSH-CAM on three of the defect's structures and on the perfect cell, with the atoms held. Those are the states that were stable in r²SCAN or might become so, and the hybrid hasn't tested any other charge. The valence-band top is the perfect cell's highest level, moved by r²SCAN's step from its k-point to the true top, and the gap of 2.5 eV is DD-RSH-CAM's by our DFT code. DD-RSH-CAM's share of exact exchange falls from 100% at short range to 7% at long range, which is the inverse of the crystal's electronic permittivity, and is half way between at 0.3 Å. Where a band edge is made of d levels whose shell isn't full, DD-RSH-CAM's gap can be far too wide: by 1 to 3 eV in the monoxides from MnO to NiO (Liu et al., 2020, J. Phys.: Condens. Matter 32, 015502). In our tests it is 0.7 eV too wide in TiO₂, whose shell is empty, and in LiCoO₂, whose cobalt has no moment, it is 6.5 eV where HSE06 gives 4.2.", "This method has missed carriers that trap themselves on low-spin Co in its oxides, so it may miss one on Rh here, and a level near a band edge may in truth be deeper.", "The remaining notes are on the crystal's structure and ground state.", "The measured crystal that matches it was made under high pressure, and may be only metastable at normal pressure."], "caution": "Some of these results are doubtful; see the notes after them.", "values": {"host_band_gap_eV": 2.55, "stable_charges": [0, -1, -2], "transition_levels": [{"charges": "0/-1", "above_valence_band_eV": 1.52, "below_conduction_band_eV": 1.03}, {"charges": "-1/-2", "above_valence_band_eV": 1.91, "below_conduction_band_eV": 0.64}]}, "structure": {"cell": {"a": 7.265, "b": 5.183, "c": 5.389}, "sites": [["Rh", "8d", 0.1063, 0.2497, 0.0308], ["O", "4c", 0, 0.5511, 0.25], ["O", "8d", 0.1512, 0.1062, 0.3872]], "relaxed_in": "r²SCAN", "starting_structure": "a measured one from the Crystallography Open Database"}, "ground_state": {"method": "r²SCAN", "program": "our DFT code", "energy_above_hull_meV_per_atom": 0, "magnetic_order": "none"}, "notes_on_the_results": {"notes": ["As the Fermi level rises through the gap, the defect's charge goes from 0 to −1, then −2. (0/−1) lies 1.52 eV above the valence-band top and 1.03 eV below the conduction-band bottom. (−1/−2) lies 1.91 eV above the valence-band top and 0.64 eV below the conduction-band bottom. No positive state was found to be stable in the gap.", "Counting from the valence-band top, the study from r²SCAN's energies, in HSE06's gap of 2.5 eV, has (0/−2) at 1.98 eV. That puts (0/−2) 0.56 eV below HSE06's conduction-band bottom. Not all of that study's levels are settled.", "At a charge of 0, its 4 nearest Rh (at first 1.99 to 2.11 Å away) move about 0.1 Å inwards. At a charge of −1, with one unpaired electron and 67% of the atoms' spin on two Rh, its 4 nearest Rh (at first 1.99 to 2.11 Å away) move by up to 0.2 Å inwards. At a charge of −2, with two unpaired electrons and 74% of the atoms' spin on three Rh, its 4 nearest Rh (at first 1.99 to 2.11 Å away) move by up to 0.3 Å inwards.", "Where a closed shell's last filled and first empty orbitals lay close in energy and were at least partly localised, our DFT code relaxed it in r²SCAN both without spin and as a triplet. For the charge of −2, where they lay 0.46 eV apart, the triplet was then relaxed in VASP too, and there it lies 1.20 eV higher than the closed shell once the spread carriers have moved with the band edges (0.02 eV higher before). So the spin at −2 is unsure in r²SCAN. Our DFT code then ran DD-RSH-CAM on both spins, each held at its own structure in r²SCAN. The higher spin's energy is VASP's for the closed shell plus our DFT code's difference, and its atoms' spins are our DFT code's, by Hirshfeld's partition. In DD-RSH-CAM the triplet at −2 is 0.30 eV lower than the closed shell, and takes its place. No state with opposed spins and no net moment was sought.", "At a charge of −2, DD-RSH-CAM leaves a force of 1.0 eV/Å, net of any in the perfect cell, on an atom, so that state might gain up to some tenths of an eV by relaxing.", "Each charge's spin was chosen at a k-point that splits degenerate levels, and in PBEsol unless another came close there or a triplet was run as above, so a higher one may be the true one.", "The remaining notes are on the crystal's structure and ground state.", "In our tests on compounds of Rh, Ir, Pd, Pt or Au with oxygen or a halogen, so narrow a gap in r²SCAN was typically 45 to 65% narrower than HSE06's, which may itself be too wide."]}, "run_times": {"this_property": ["Our DFT code, r²SCAN DFPT permittivity and Born charges with their ground state (20 atoms, 120 k-points, further k-points of its own for the field's response): 22 s on 16 vCPUs (AMD EPYC).", "Our DFT code, RPA@r²SCAN dielectric matrix at one q-point with its ground state (20 atoms, 4 k-points, 847 empty bands, 150 eV screening cutoff): 30 s on 16 vCPUs (AMD EPYC).", "Our DFT code, DD-RSH-CAM single point (20 atoms, 90 k-points): 87 s on 16 vCPUs (AMD EPYC).", "Our DFT code, DD-RSH-CAM's screened stand-in single point with band energies (20 atoms, 90 k-points, bands at 4 k-points): 3.4 min on 16 vCPUs (AMD EPYC).", "Our DFT code, r²SCAN single point (20 atoms, 54 k-points): 7 s on 4 vCPUs (AMD EPYC).", "Our DFT code, HSE06 single point with band energies (20 atoms, 90 k-points, bands at 4 k-points): 3.0 min on 16 vCPUs (AMD EPYC).", "Our DFT code, r²SCAN single point with band energies (20 atoms, 96 k-points, bands at 4 k-points): 13 s on 4 vCPUs (AMD EPYC).", "Our DFT code, r²SCAN DFPT Γ-point phonons, permittivity and Born charges with their ground state (20 atoms, 120 k-points, further k-points of its own for the field's response): 73 s on 16 vCPUs (AMD EPYC).", "pydefect, finite-size charge corrections, 16 runs: 2 to 3 s each on 4 vCPUs (AMD EPYC), summing to 35 s.", "Our DFT code, r²SCAN relaxation of a supercell's atoms, to compare its spins, 2 runs (79 atoms, 1 k-point): 36 s (2 steps) and 13 min (spin-polarised, 7 steps) on 4 vCPUs (Intel Xeon).", "Our DFT code, DD-RSH-CAM single point of a supercell, to compare its spins, 2 runs (79 atoms, 1 k-point): 2.4 min and 27 min (spin-polarised) on 4 vCPUs (Intel Xeon).", "Its runs, timed or not, include those on the perfect crystal, and the semilocal search for the defect's structures."]}}